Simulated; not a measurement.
{"material": "amorphous Ta₄₃Ti₃₃Si₂₄ oxide", "family": "amorphous high-κ oxides", "design": {"base": "Ta", "second": "Ti", "second_percent": 33, "third": "Si", "third_percent": 24, "fourth": null, "fourth_percent": 0, "nitrogen": 0}, "nominal_atomic_percent": {"O": 68.9, "Si": 7.47, "Ta": 13.37, "Ti": 10.26}, "method": "One cell of this glass, which learned potentials quenched from the melt and DFT then relaxed. One cell's values scatter about the glass's. Springs kept the hot anions from pairing. So fast a quench leaves more disorder than a real glass has, and the composition may really crystallise or unmix. VASP then calculated the cells in r²SCAN+rVV10 at one k-point, without spin. A cell counts as relaxed if no force is over 0.15 eV/Å. A learned potential proposes how the ions follow a strain or a field, and directions in which it slides are pinned. That can leave one cell's modulus a fifth too high. The moduli are Voigt's averages, an upper bound. Neighbours are counted within 1.32 times the cation's usual distance to its three nearest anions, and their means are over the cations. The mean bond length averages each kind of bond's median. The formation energy is from the elements' crystals and molecules, whose runs had their own cutoff and k-meshes, with no correction. The electrons' responses are plain r²SCAN's. The spectrum is of independent electrons on a finer mesh, with the empty bands raised by HSE06's shift. Tauc's line is fitted where α is 30,000 to 200,000 per cm, and no gap is given where it ends well below the cells' lowest transitions. The index is at 633 nm, from ε∞ in a finite field, with that spectrum's dispersion.", "check_against_measurements": {"summary": "Against measurements on dense films and bulk glasses of oxides and oxynitrides, this method's mean error, and its root-mean-square error in a change, were: density 1% low and 5% (45 cases); Young's modulus 18% low and 21% (29 cases); index 1% high and 3% (34 cases); dielectric constant κ 3% low and 37% (76 cases); Tauc gap 13% low and 23% (31 cases, and 1 with no value). Over amorphous materials of all sorts, they were 1% high and 2% for 50 bond lengths, and 1% high and 13% for 53 coordination numbers. No formation energy or thermal conductivity was compared.", "properties": {"density": {"bar": "met", "least_change_taken_as_resolved": "12%"}, "Young's modulus": {"bar": "missed, with an error in a change of 21% (23% among films), against a bar of 11% and 64% for predicting no change", "least_change_taken_as_resolved": "26%"}, "refractive index": {"bar": "missed, with an error in a change of 4.1% among films, against a bar of 3.5% and 19% for predicting no change", "least_change_taken_as_resolved": "7%"}, "dielectric constant κ": {"bar": "missed, with an error in a change of 37% (45% among films), against a bar of 15% and 90% for predicting no change", "least_change_taken_as_resolved": "57%"}, "Tauc gap": {"bar": "missed, with an error in a change of 23%, against a bar of 9% and 39% for predicting no change", "least_change_taken_as_resolved": "26%"}, "mean bond length": {"bar": "missed, with an error in a change of 2.7% among films, against a bar of 2% and 22% for predicting no change", "least_change_taken_as_resolved": "4%"}, "mean coordination number": {"bar": "missed, with an error in a change of 13% (15% among films), against a bar of 10% and 69% for predicting no change", "least_change_taken_as_resolved": "17%"}}}, "atoms_in_the_cell": {"O": 71, "Si": 7, "Ta": 14, "Ti": 11}, "density_g_per_cm3": 5.498, "youngs_modulus_gpa": 81.872, "mean_coordination": 5.188, "mean_bond_length_angstrom": 1.869, "formation_energy_ev_per_atom": -3.083, "static_dielectric_constant": 18.796, "refractive_index": 2.097, "tauc_gap_ev": 4.151, "bulk_modulus_gpa": 55.574, "shear_modulus_gpa": 32.632, "electronic_dielectric_constant": 4.204, "hse06_gap_between_levels_at_gamma_ev": 4.364, "failures": [], "structure_from_the_learned_potential": {"cubic_cell_side_angstrom": 10.975, "positions_angstrom": {"O": [[4.059, 6.339, 2.307], [3.62, 8.453, 0.207], [9.84, 6.209, 2.108], [7.178, 8.908, 7.033], [8.225, 1.208, 2.737], [3.63, 0.521, 5.615], [1.467, 6.82, 7.575], [6.485, 2.246, 8.83], [9.482, 10.775, 5.389], [8.327, 0.592, 7.435], [2.577, 7.094, 5.083], [7.872, 5.016, 0.653], [1.095, 0.39, 9.985], [10.702, 1.724, 2.207], [8.157, 7.754, 10.557], [10.882, 6.408, 5.298], [6.908, 0.709, 5.187], [4.459, 5.15, 4.655], [0.874, 4.429, 8.768], [4.614, 0.059, 0.391], [1.266, 10.127, 1.48], [6.374, 2.004, 0.67], [9.29, 9.543, 8.914], [0.486, 1.821, 5.699], [3.523, 2.657, 10.347], [2.801, 10.707, 8.133], [1.575, 10.802, 4.041], [5.712, 6.918, 0.264], [9.04, 1.995, 4.781], [9.59, 6.059, 7.652], [5.774, 9.069, 9.46], [5.736, 4.61, 10.332], [1.308, 7.495, 10.332], [4.555, 1.239, 2.886], [9.747, 0.156, 0.406], [6.548, 6.604, 8.499], [8.769, 2.563, 10.912], [5.41, 2.903, 6.211], [5.306, 0.35, 7.61], [7.946, 9.954, 3.615], [3.565, 7.767, 8.707], [10.177, 8.706, 6.455], [10.147, 8.588, 0.747], [7.363, 10.402, 0.251], [6.068, 8.902, 1.992], [0.147, 3.748, 3.912], [8.463, 4.116, 2.967], [8.214, 4.491, 9.189], [10.099, 2.418, 8.509], [1.99, 2.116, 8.134], [3.199, 5.806, 10.568], [1.6, 4.302, 6.056], [2.53, 2.679, 4.251], [0.053, 8.813, 4.125], [10.406, 5.462, 10.683], [1.748, 9.288, 6.242], [10.015, 3.941, 6.484], [6.842, 5.19, 6.399], [0.225, 0.166, 7.436], [5.711, 7.906, 4.554], [3.848, 4.337, 7.891], [1.314, 7.319, 2.117], [4.482, 3.761, 1.555], [0.571, 2.787, 10.938], [8.643, 7.606, 4.564], [2.41, 1.485, 1.596], [7.31, 6.563, 2.592], [8.0, 2.896, 6.907], [4.315, 9.175, 6.703], [4.613, 6.755, 6.715], [3.392, 8.784, 3.28]], "Si": [[10.136, 7.803, 5.088], [8.414, 5.476, 2.13], [1.176, 3.145, 5.014], [8.285, 0.472, 4.312], [3.944, 10.739, 6.996], [2.9, 7.399, 10.141], [1.467, 0.602, 8.441]], "Ta": [[0.303, 5.466, 6.921], [6.989, 3.194, 10.255], [4.235, 1.917, 1.069], [0.035, 6.98, 0.743], [5.009, 4.772, 6.39], [7.169, 8.258, 3.467], [5.299, 9.334, 0.328], [6.579, 1.553, 6.86], [10.367, 3.706, 9.906], [0.722, 0.927, 0.833], [1.602, 9.037, 2.927], [4.107, 6.976, 4.038], [5.634, 8.133, 7.825], [7.164, 6.267, 10.271]], "Ti": [[8.132, 1.004, 0.955], [9.694, 2.832, 3.319], [8.795, 9.789, 7.194], [8.393, 4.704, 7.259], [3.117, 1.036, 3.953], [2.74, 7.804, 6.817], [8.956, 9.519, 10.645], [4.527, 5.412, 0.773], [9.791, 1.93, 6.77], [2.648, 3.541, 8.986], [0.474, 10.378, 5.633]]}}, "structure_relaxed_by_dft": {"cubic_cell_side_angstrom": 10.988, "positions_angstrom": {"O": [[4.127, 6.372, 2.361], [3.629, 8.497, 0.192], [9.877, 6.212, 2.082], [7.208, 8.901, 7.071], [8.214, 1.196, 2.745], [3.615, 0.557, 5.687], [1.479, 6.81, 7.596], [6.493, 2.257, 8.844], [9.518, 10.805, 5.4], [8.352, 0.593, 7.449], [2.544, 7.141, 5.071], [7.899, 5.047, 0.618], [1.054, 0.407, 9.997], [10.726, 1.685, 2.275], [8.139, 7.786, 10.495], [10.905, 6.403, 5.34], [6.916, 0.699, 5.215], [4.458, 5.121, 4.656], [0.885, 4.408, 8.783], [4.628, 0.076, 0.366], [1.256, 10.134, 1.515], [6.361, 2.02, 0.681], [9.348, 9.594, 8.942], [0.483, 1.79, 5.676], [3.526, 2.68, 10.323], [2.79, 10.699, 8.183], [1.606, 10.812, 4.052], [5.717, 6.952, 0.262], [9.038, 2.008, 4.79], [9.629, 6.023, 7.711], [5.769, 9.076, 9.442], [5.731, 4.628, 10.387], [1.314, 7.55, 10.321], [4.528, 1.21, 2.864], [9.728, 0.171, 0.428], [6.447, 6.551, 8.488], [8.758, 2.571, 10.932], [5.415, 2.901, 6.239], [5.312, 0.348, 7.664], [7.988, 9.963, 3.637], [3.591, 7.745, 8.697], [10.171, 8.703, 6.472], [10.137, 8.597, 0.754], [7.362, 10.422, 0.229], [6.101, 8.928, 1.983], [0.145, 3.767, 3.934], [8.489, 4.102, 2.914], [8.205, 4.483, 9.186], [10.119, 2.43, 8.513], [2.0, 2.099, 8.11], [3.204, 5.856, 10.626], [1.609, 4.26, 6.085], [2.522, 2.662, 4.215], [0.082, 8.815, 4.153], [10.439, 5.485, 10.667], [1.728, 9.317, 6.278], [10.023, 3.935, 6.472], [6.881, 5.194, 6.358], [0.213, 0.172, 7.442], [5.757, 7.939, 4.567], [3.879, 4.378, 7.901], [1.341, 7.334, 2.101], [4.447, 3.767, 1.556], [0.492, 2.779, 0.009], [8.675, 7.597, 4.557], [2.396, 1.509, 1.506], [7.34, 6.568, 2.579], [8.005, 2.893, 6.915], [4.309, 9.199, 6.718], [4.584, 6.788, 6.611], [3.433, 8.79, 3.306]], "Si": [[10.161, 7.802, 5.102], [8.445, 5.482, 2.106], [1.184, 3.126, 5.01], [8.293, 0.477, 4.328], [3.942, 10.76, 7.051], [2.913, 7.432, 10.147], [1.452, 0.597, 8.454]], "Ta": [[0.329, 5.445, 6.952], [6.989, 3.216, 10.277], [4.219, 1.922, 1.052], [0.057, 6.999, 0.724], [5.039, 4.78, 6.392], [7.203, 8.27, 3.454], [5.324, 9.359, 0.314], [6.586, 1.55, 6.895], [10.362, 3.715, 9.919], [0.691, 0.898, 0.844], [1.635, 9.025, 2.956], [4.142, 6.987, 4.115], [5.625, 8.136, 7.815], [7.145, 6.282, 10.256]], "Ti": [[8.106, 1.011, 0.961], [9.723, 2.835, 3.331], [8.823, 9.789, 7.222], [8.418, 4.696, 7.248], [3.146, 1.019, 3.998], [2.712, 7.832, 6.818], [8.964, 9.531, 10.659], [4.526, 5.439, 0.818], [9.794, 1.916, 6.783], [2.665, 3.531, 8.953], [0.482, 10.439, 5.622]]}}, "run_times": ["melt and quench on the learned potential PET-MAD-S 1.6 (with VASP's single points, to correct its pressure), 6 runs (96 to 103 atoms): 6,580 to 8,562 s each on 4 vCPUs (AMD EPYC).", "r²SCAN+rVV10 relaxation in VASP, 6 runs (96 to 103 atoms): 388 to 3,729 s each on 16 vCPUs (AMD EPYC).", "r²SCAN response to a field in VASP, 4 runs (96 to 103 atoms): 1,210 to 3,221 s each on 16 vCPUs (AMD EPYC, Intel Xeon).", "r²SCAN+rVV10 force constants in VASP, 4 runs (96 to 103 atoms): 688 to 933 s each on 16 vCPUs (AMD EPYC).", "r²SCAN+rVV10 elastic constants in VASP, 6 runs (96 to 103 atoms): 929 to 3,180 s each on 16 vCPUs (AMD EPYC, Intel Xeon).", "HSE06 levels in VASP, 4 runs (96 to 103 atoms): 144 to 399 s each on 16 vCPUs (AMD EPYC).", "r²SCAN optical spectrum in VASP, 4 runs (96 to 103 atoms): 601 to 927 s each on 16 vCPUs (AMD EPYC, Intel Xeon).", "r²SCAN response to a field in VASP (again, by damped steps, as the Born charges had missed their sum rule) (100 atoms): 3,495 s on 16 vCPUs (AMD EPYC)."]}